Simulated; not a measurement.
{"formula": "Co3Ge4", "space_group": "C2/m", "property": "relaxed structure and formation energy", "method": {"name": "r²SCAN", "program": "dft", "known_error": "On magnetic metals in our tests, it missed measured formation enthalpies by 0.08 eV per atom and volumes by 2% on average. Its competing phases and elements may have used one too. Put on one zero, their energies agreed within 0.13 meV per atom in nine of ten, but about one magnetic run in fifty ended in another state."}, "notes": ["A learned potential took the relaxation's first steps, and DFT finished it. No distortion of lower symmetry was looked for, except any that an order of spins or orbitals brings, so the crystal may be unstable against one.", "The hull is built from a list of measured and predicted phases of these elements, in the same method. Most of those were relaxed by a learned potential and then loosely by DFT, which in a few left the potential's cell as it was.", "In our tests the cohesive energies of 22 transition metals missed by 0.4 eV per atom on average, and a compound carries its elements' errors in proportion.", "The states at the Fermi level are averaged over about 0.1 eV.", "A label such as Co1 counts that element's sites, in the structure's order.", "The formation energy is relative to ferromagnetic fcc Co (lower in r²SCAN than its usual form) and diamond Ge.", "Our list of phases has no other structure of this formula, so none was compared.", "r²SCAN puts the magnetic metals Cr, Fe and Co too low in energy beside many of their compounds, so one that has been made can seem unstable, most of all where that element is among its competing phases. In our tests, the formation energies of CoSb, Co₂P, Zr₂Co, HfCo₂, FeGe, FeSi and Cr₃Si lay about 0.1 to 0.2 eV per atom above measured ones, but those of Pt's alloys with Cr or Fe (CrPt₃, FePt, FePt₃ and Fe₃Pt) lay about as far below.", "r²SCAN can give a metal moments that are too large, or that the real one lacks, and can choose the wrong order."], "values": {"formation_energy_eV_per_atom": -0.014, "energy_above_hull_meV_per_atom": 76, "cohesive_energy_eV_per_atom": 4.26, "band_gap_eV": 0.0, "states_at_fermi_level_per_eV_per_atom": 0.53, "unenhanced_sommerfeld_coefficient_mJ_per_K2_per_mol_of_atoms": 1.24, "density_g_per_cm3": 7.9, "volume_Å3_per_atom": 14.04, "magnetic_order": "antiferromagnetic", "kind_of_order_is_decided_in_this_method": true, "net_moment_μB_per_formula_unit": 0.0, "dimensions_of_bonding": 3, "is_polar": false, "nearest_neighbours_Å": {"Co–Ge": 2.31, "Co–Co": 2.36}, "neighbours": {"Co1": "6 Ge (2 at 2.31 and 4 at 2.38 Å) and 2 Co at 2.61 Å", "Co2": "3 Co (2 at 2.36 and 1 at 2.61 Å) and 7 Ge at 2.43 to 2.66 Å", "Ge1": "5 Co at 2.31 to 2.50 Å and 2 Ge at 2.76 Å", "Ge2": "5 Co (2 at 2.38, 2 at 2.54 and 1 at 2.66 Å) and 1 Ge at 2.52 Å"}, "lowest_mixture_of_other_formulas": [{"formula": "CoGe", "space_group": "Pnma", "share_of_atoms": 0.857, "formation_energy_eV_per_atom": -0.104, "structure_is_by_analogy": true}, {"formula": "Ge", "share_of_atoms": 0.143}], "energy_above_that_mixture_meV_per_atom": 76}, "structure": {"cell": {"a": 11.309, "b": 3.709, "c": 4.831, "beta": 104.12}, "sites": [["Co", "2a", 0, 0, 0], ["Co", "4i", 0.2163, 0, 0.3504], ["Ge", "4i", 0.1748, 0, 0.8331], ["Ge", "4i", 0.4402, 0, 0.6892]], "relaxed_in": "r²SCAN", "before_relaxation": {"source": "a calculated one from the Alexandria database", "space_group": "C2/m", "cell": {"a": 11.372, "b": 3.696, "c": 4.835, "beta": 101.27}, "sites": [["Co", "2a", 0, 0, 0], ["Co", "4i", 0.2045, 0, 0.3326], ["Ge", "4i", 0.1786, 0, 0.82], ["Ge", "4i", 0.4364, 0, 0.6877]]}}, "notes_on_the_results": {"notes": ["The relaxed crystal is itself among the listed phases, one from Alexandria."]}, "run_times": {"relaxation_and_ground_state": ["The learned potential PET-OMat, first guess at the structure, which DFT may not use (7 atoms): 7 s on 4 vCPUs (Intel Xeon).", "r²SCAN single point, 7 runs (7 atoms): from 10 s (100 k-points, spin-polarised) to 33 s (360 k-points, spin-polarised, light settings) on 4 vCPUs (AMD EPYC), summing to 2.3 min.", "r²SCAN single point, 12 runs (spin-polarised): from 11 s (14 atoms, 180 k-points, light settings) to 36 s (14 atoms, 512 k-points) on 16 vCPUs (AMD EPYC), summing to 3.8 min.", "r²SCAN relaxation, 7 runs: from 19 s (7 atoms, 420 k-points, 8 steps) to 47 s (14 atoms, 216 k-points, spin-polarised, 10 steps) on 16 vCPUs, summing to 3.9 min.", "r²SCAN single point (14 atoms, 180 k-points, spin-polarised, light settings): 80 s on 16 vCPUs (AMD EPYC).", "r²SCAN single point with band energies (14 atoms, 512 k-points, bands at 315 k-points, spin-polarised): 64 s on 16 vCPUs (AMD EPYC).", "Together these used 2.8 vCPU-hours."]}}